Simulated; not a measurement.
{"formula": "Ca2NiIrN2", "space_group": "P4_2/mnm", "property": "band gap", "method": {"name": "HSE06, without phonons or spin–orbit coupling, but for the values that name the coupling", "program": "dft", "known_error": "In our tests HSE06 closed several narrow gaps, of up to 0.3 eV, and an optical one of 0.75 eV. A zero can also be false where the real crystal has a lower symmetry."}, "notes": ["The calculation keeps the crystal's symmetry, so it could miss a gap that needs orbitals or charges to order, or atoms to pair."], "structure": {"cell": {"a": 5.11, "c": 7.164}, "sites": [["Ca", "4d", 0, 0.5, 0.25], ["Ni", "2a", 0, 0, 0], ["Ir", "2b", 0, 0, 0.5], ["N", "4f", 0.2416, 0.2416, 0]], "relaxed_in": "r²SCAN", "starting_structure": "a calculated one, made by putting other elements into a structure from the Materials Project or the Crystallography Open Database and relaxing it with the learned potential PET-OMat"}, "values": {"band_gap_eV": 0.0, "band_gap_with_spin_orbit_eV": 0.0}, "ground_state": {"method": "r²SCAN", "program": "dft", "energy_above_hull_meV_per_atom": 0, "band_gap_eV": 0.0, "band_gap_with_spin_orbit_eV": 0.0, "magnetic_order": "none"}, "notes_on_the_results": {"notes": ["When HSE06 is made self-consistent with spin–orbit coupling, there is still no gap."]}, "run_times": {"this_property": ["HSE06 single point with band energies (12 atoms, 108 k-points, bands at 9 k-points): 32 s on 16 vCPUs (AMD EPYC).", "HSE06 single point (12 atoms, 108 k-points): 18 s on 16 vCPUs (AMD EPYC).", "r²SCAN+SOC single point with band energies (12 atoms, 150 k-points, with a search for the band edges over many further k-points): 19 s on 16 vCPUs (AMD EPYC).", "HSE06+SOC single point with band energies (12 atoms, 108 k-points, bands at 2 k-points): 1.7 min on 32 vCPUs (AMD EPYC).", "Together these used 74 vCPU-minutes."]}}